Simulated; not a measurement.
{"formula": "Sr2ZnMnO2S2", "space_group": "P3m1", "property": "magnetic ground state among collinear orders", "method": {"name": "r²SCAN", "program": "dft", "known_error": "On insulators without a U in our tests, it told rightly whether a magnet has a net moment or is an antiferromagnet in 124 of 135, missed measured ordered moments by 0.4 μB on average, and gave an order to 9 of 22 that really have none. Its competing phases and elements may have used any of our builds. Put on one zero, their energies agreed within 0.13 meV per atom in nine of ten, but about one magnetic run in fifty ended in another state."}, "notes": ["The moments are spins alone, and a site's is that within a sphere whose radius is about 0.4 of its atom's shortest bond.", "A label such as O2 counts that element's sites, in the structure's order."], "caution": "Some of these results are doubtful; see the notes after them.", "values": {"magnetic_order": "antiferromagnetic", "kind_of_order_is_decided_in_this_method": true, "net_moment_μB_per_formula_unit": 0.0, "site_moments_μB": {"Mn": [3.69, -3.69], "O2": [0.1, -0.1]}, "list_of_orders": [{"order": "the ground state's order (spins opposed in 2/3 of the Mn–Mn pairs at 3.95 Å, 1/3 at 6.84 Å and all at 11.63 Å)", "energy_meV_per_magnetic_atom": -98}, {"order": "spins opposed in 2/3 of the Mn–Mn pairs at 3.95 Å, 2/3 at 6.84 Å and all at 11.63 Å", "energy_meV_per_magnetic_atom": -96}, {"order": "spins opposed in 2/3 of the Mn–Mn pairs at 3.95 Å, 2/3 at 6.84 Å and none at 11.63 Å", "energy_meV_per_magnetic_atom": -96}, {"order": "spins opposed in none of the Mn–Mn pairs at 3.95 Å, none at 6.84 Å and all at 11.63 Å", "energy_meV_per_magnetic_atom": 0.0}, {"order": "parallel spins", "energy_meV_per_magnetic_atom": 0}]}, "structure": {"cell": {"a": 3.937, "c": 11.608}, "sites": [["Sr", "1a", 0, 0, 0], ["Sr", "1b", "1/3", "2/3", 0.4961], ["Zn", "1c", "2/3", "1/3", 0.2298], ["Mn", "1c", "2/3", "1/3", 0.7303], ["O", "1c", "2/3", "1/3", 0.0679], ["O", "1c", "2/3", "1/3", 0.5646], ["S", "1a", 0, 0, 0.3029], ["S", "1b", "1/3", "2/3", 0.8066]], "relaxed_in": "r²SCAN", "starting_structure": "a calculated one from the Open Quantum Materials Database"}, "ground_state": {"method": "r²SCAN", "program": "dft", "energy_above_hull_meV_per_atom": 23}, "notes_on_the_results": {"notes": ["By their coarse meshes of k-points, the list's energies can be several meV off.", "Spins are opposed in 2/3 of the Mn–Mn pairs at 3.94 Å.", "This is the lowest state found from five collinear starts. The list's distances and energies, per Mn, are from rougher runs with fewer k-points, on the structure relaxed from parallel spins. With the two compared states relaxed and with the full k-points, this state lies 105 meV per Mn below parallel spins.", "By our own fit to the orders' energies, the Mn–Mn pairs at 3.95 Å favour opposed spins, yet this order has 1/3 of them parallel. So a non-collinear order, which this search leaves out, is likely to be lower.", "In its magnetic order, a distortion shifts atoms by up to 0.02 Å, which is averaged out in the structure that is given.", "Without a U, the gap in r²SCAN of a compound with moments on an open d shell can be several times too narrow."]}}